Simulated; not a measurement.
{"material": "amorphous CaZrO₃ on Ge", "family": "amorphous insulators on silicon, germanium and other cubic channels", "design": {"channel": "Ge", "host": "Ca", "guest": "Zr", "share": 0.5, "nitrogen": 0}, "what": "one cell of amorphous CaZrO₃", "formula": "Ca21Zr21O63", "method": "Quenched from the melt with the learned potential PET-MAD, which also gave the vibrations, and relaxed with its cell in r²SCAN (our DFT code). The gap with vibrations is from one snapshot, so its difference from the gap at rest is noisy. A gap is at Γ. It passes over one filled level for every 20 anions, and up to as many empty ones that are spread over fewer than ten atoms. The optical permittivity is from r²SCAN in VASP.", "check_against_measurements": {"summary": "This method failed its check, against internal photoemission from one group on 12 channels and photoemission from seven groups on silicon. Between channels, a change in the insulator's conduction edge over the channel's valence edge was 0.68 eV off (root mean square), where 0.5 was allowed and predicting no change gives 0.70. A change of insulator was 0.69 eV off for electrons, against 0.64, and 0.87 for holes, against 0.92. Without silica, both were about twice as far off as predicting no change. Against internal photoemission, the conduction edges of insulators other than silica lay 0.5 eV too low on silicon, on average, and 0.5 eV too high on germanium. Barriers for holes were 0.7 eV too high on average, and Al₂O₃'s and HfO₂'s on silicon 0.9 to 2.3 eV too high. Nine of the alloy channels weren't compared, SiGe among them. The channel's gap, which the barrier for electrons subtracts, is unchecked, as are the density, the permittivity and the bonds.", "properties": {}}, "caveats": ["By our own rule, a cell is partly crystallised if its cations' strongest Bragg peak is over half a perfect crystal's. Glassy ones have 0.15 to 0.4 of it, and some lie between.", "The hybrid's gaps of these glasses can miss those of real films by about 2 eV either way. Silica's is 9.9 eV against a measured 8.9 (Afanas'ev and Stesmans, 2000)."], "quench_ps": 13.8, "partly_crystallised": false, "density_g_cm3": 3.865, "optical_permittivity_zz": 3.546, "gap_ev": {"r2scan": 4.133, "hse06": 5.141, "dielectric_dependent_pbe0": 6.176, "dielectric_dependent_pbe0_with_vibrations": 5.97}, "cations": {"Ca": {"anions_around": 5.619, "median_bond_angstrom": 2.335}, "Zr": {"anions_around": 5.571, "median_bond_angstrom": 2.085}}, "largest_force_left_ev_angstrom": 0.045, "structure_from_learned_potential": {"lattice_angstrom": [[11.76, 0.0, 0.0], [0.0, 11.76, 0.0], [0.0, 0.0, 11.76]], "sites_fractional": [["O", 0.9038, 0.2082, 0.3932], ["Ca", 0.2073, 0.4475, 0.3379], ["Zr", 0.5269, 0.8185, 0.0769], ["Zr", 0.1314, 0.4336, 0.6822], ["Ca", 0.7769, 0.9216, 0.6264], ["Ca", 0.4446, 0.3016, 0.3004], ["O", 0.6751, 0.1456, 0.9322], ["O", 0.3823, 0.7762, 0.1873], ["O", 0.9298, 0.6407, 0.4589], ["O", 0.6153, 0.0327, 0.4269], ["O", 0.2419, 0.1832, 0.679], ["O", 0.749, 0.5049, 0.4808], ["Zr", 0.9761, 0.0667, 0.4631], ["Zr", 0.099, 0.0944, 0.7168], ["O", 0.4362, 0.2839, 0.4967], ["Zr", 0.0462, 0.2452, 0.943], ["Ca", 0.8576, 0.2806, 0.6477], ["Zr", 0.6221, 0.0828, 0.2672], ["Ca", 0.545, 0.8484, 0.4887], ["Ca", 0.3718, 0.4664, 0.5815], ["O", 0.1762, 0.8233, 0.0303], ["O", 0.2524, 0.2403, 0.3205], ["O", 0.6477, 0.3542, 0.0634], ["O", 0.8549, 0.6423, 0.9662], ["O", 0.7591, 0.432, 0.7319], ["Ca", 0.999, 0.7968, 0.3676], ["Zr", 0.2145, 0.6968, 0.1604], ["O", 0.6886, 0.8276, 0.0053], ["O", 0.2279, 0.0471, 0.1204], ["Zr", 0.2448, 0.6879, 0.4577], ["O", 0.1981, 0.5798, 0.5855], ["O", 0.8406, 0.3277, 0.1757], ["Zr", 0.539, 0.1204, 0.5697], ["O", 0.5467, 0.4686, 0.2929], ["O", 0.5735, 0.6548, 0.1246], ["Zr", 0.2365, 0.2157, 0.1455], ["O", 0.9037, 0.9234, 0.4832], ["Ca", 0.0361, 0.7182, 0.9473], ["Zr", 0.7791, 0.2476, 0.0207], ["O", 0.555, 0.4831, 0.629], ["O", 0.0696, 0.5594, 0.7819], ["O", 0.0964, 0.0913, 0.8889], ["O", 0.9416, 0.1025, 0.634], ["Zr", 0.3412, 0.2435, 0.818], ["Ca", 0.6138, 0.3726, 0.4811], ["O", 0.8062, 0.8961, 0.8124], ["O", 0.5833, 0.9752, 0.6501], ["O", 0.1782, 0.949, 0.7365], ["O", 0.4529, 0.3473, 0.8954], ["Ca", 0.5413, 0.0216, 0.8369], ["Zr", 0.6883, 0.4103, 0.2174], ["O", 0.7962, 0.5443, 0.2546], ["O", 0.4673, 0.131, 0.2184], ["O", 0.9248, 0.1411, 0.0301], ["Zr", 0.7554, 0.7421, 0.8596], ["Ca", 0.3224, 0.4536, 0.9952], ["O", 0.3602, 0.8164, 0.4511], ["Ca", 0.3599, 0.9511, 0.2715], ["Zr", 0.9205, 0.4771, 0.4342], ["O", 0.4772, 0.1812, 0.7246], ["O", 0.1264, 0.7969, 0.5174], ["O", 0.7016, 0.7392, 0.5527], ["Ca", 0.5934, 0.3394, 0.7604], ["O", 0.4495, 0.8841, 0.945], ["O", 0.1045, 0.5971, 0.0731], ["O", 0.2112, 0.2899, 0.9675], ["O", 0.1392, 0.0796, 0.5119], ["O", 0.0421, 0.2895, 0.7713], ["O", 0.6706, 0.2316, 0.5967], ["O", 0.3258, 0.5616, 0.1613], ["Ca", 0.7811, 0.7118, 0.1305], ["Zr", 0.6961, 0.58, 0.656], ["Ca", 0.0204, 0.6807, 0.6309], ["Zr", 0.4666, 0.6193, 0.2604], ["O", 0.9025, 0.3526, 0.9568], ["O", 0.5798, 0.707, 0.3587], ["O", 0.6261, 0.6666, 0.7855], ["O", 0.1577, 0.6428, 0.3181], ["O", 0.9478, 0.8644, 0.0659], ["O", 0.0698, 0.2642, 0.1398], ["O", 0.0231, 0.4347, 0.3122], ["O", 0.1533, 0.8497, 0.2513], ["O", 0.3636, 0.3233, 0.1293], ["Ca", 0.5018, 0.2221, 0.0345], ["Ca", 0.9685, 0.472, 0.1373], ["Ca", 0.2698, 0.9601, 0.9227], ["Zr", 0.2728, 0.2061, 0.4977], ["O", 0.9753, 0.4233, 0.5827], ["O", 0.8192, 0.7815, 0.2986], ["O", 0.8469, 0.6607, 0.7286], ["O", 0.2077, 0.3623, 0.5249], ["O", 0.3629, 0.5607, 0.4048], ["O", 0.3812, 0.117, 0.9247], ["Ca", 0.8975, 0.5019, 0.836], ["Ca", 0.2559, 0.9321, 0.5653], ["O", 0.564, 0.9323, 0.1983], ["O", 0.6427, 0.2682, 0.3082], ["Ca", 0.8124, 0.9806, 0.9906], ["Zr", 0.0835, 0.9407, 0.133], ["Zr", 0.9269, 0.1845, 0.2246], ["Zr", 0.7443, 0.6748, 0.3965], ["O", 0.0063, 0.0368, 0.2725], ["O", 0.3821, 0.0643, 0.4966], ["O", 0.2818, 0.4064, 0.7545], ["O", 0.7655, 0.1147, 0.1676]]}, "structure_after_r2scan": {"lattice_angstrom": [[11.866, -0.09, -0.018], [-0.09, 11.597, 0.176], [-0.018, 0.176, 11.758]], "sites_fractional": [["O", 0.9014, 0.2003, 0.3896], ["Ca", 0.2018, 0.4448, 0.3429], ["Zr", 0.5299, 0.8175, 0.0772], ["Zr", 0.129, 0.4339, 0.6781], ["Ca", 0.7754, 0.926, 0.6266], ["Ca", 0.4448, 0.2993, 0.2999], ["O", 0.6761, 0.1546, 0.9256], ["O", 0.3851, 0.7761, 0.1878], ["O", 0.9287, 0.6462, 0.4548], ["O", 0.611, 0.0267, 0.4305], ["O", 0.2421, 0.1774, 0.6835], ["O", 0.7477, 0.5088, 0.4865], ["Zr", 0.9779, 0.0644, 0.4651], ["Zr", 0.0961, 0.0914, 0.7199], ["O", 0.4349, 0.2865, 0.4964], ["Zr", 0.0478, 0.2433, 0.9429], ["Ca", 0.8569, 0.2788, 0.6482], ["Zr", 0.6239, 0.0813, 0.2704], ["Ca", 0.5407, 0.8442, 0.4959], ["Ca", 0.3728, 0.4691, 0.5823], ["O", 0.1771, 0.8275, 0.0295], ["O", 0.253, 0.2423, 0.322], ["O", 0.6488, 0.3544, 0.0639], ["O", 0.8571, 0.6429, 0.9672], ["O", 0.7612, 0.4302, 0.7343], ["Ca", 0.9937, 0.8051, 0.3595], ["Zr", 0.2164, 0.6958, 0.1571], ["O", 0.6899, 0.827, 0.0032], ["O", 0.2319, 0.0517, 0.1231], ["Zr", 0.2402, 0.6915, 0.4508], ["O", 0.1973, 0.5825, 0.5813], ["O", 0.8403, 0.3294, 0.1748], ["Zr", 0.5372, 0.1184, 0.5715], ["O", 0.5483, 0.4664, 0.2955], ["O", 0.5766, 0.6534, 0.1289], ["Zr", 0.2351, 0.2205, 0.1465], ["O", 0.9016, 0.9196, 0.4849], ["Ca", 0.0356, 0.728, 0.9466], ["Zr", 0.7799, 0.2506, 0.0207], ["O", 0.5553, 0.4816, 0.6319], ["O", 0.0681, 0.5585, 0.7741], ["O", 0.095, 0.0863, 0.8936], ["O", 0.9408, 0.0993, 0.634], ["Zr", 0.3424, 0.2447, 0.817], ["Ca", 0.6111, 0.3761, 0.4821], ["O", 0.8085, 0.8998, 0.8125], ["O", 0.5811, 0.9729, 0.6557], ["O", 0.1688, 0.9407, 0.7405], ["O", 0.455, 0.3477, 0.8924], ["Ca", 0.5427, 0.0221, 0.8394], ["Zr", 0.689, 0.4096, 0.2176], ["O", 0.7969, 0.5427, 0.2624], ["O", 0.4704, 0.1285, 0.2237], ["O", 0.9245, 0.1411, 0.0319], ["Zr", 0.7569, 0.7422, 0.8596], ["Ca", 0.3292, 0.4566, 0.9901], ["O", 0.3575, 0.8188, 0.4531], ["Ca", 0.3601, 0.9508, 0.2695], ["Zr", 0.9158, 0.4822, 0.4285], ["O", 0.4754, 0.1805, 0.7233], ["O", 0.124, 0.8008, 0.5079], ["O", 0.7002, 0.7411, 0.5533], ["Ca", 0.5987, 0.3311, 0.7645], ["O", 0.4496, 0.8797, 0.9436], ["O", 0.1062, 0.5993, 0.0684], ["O", 0.2121, 0.2904, 0.9671], ["O", 0.1395, 0.0794, 0.5158], ["O", 0.0417, 0.2839, 0.7695], ["O", 0.6705, 0.2295, 0.597], ["O", 0.3277, 0.5611, 0.1576], ["Ca", 0.782, 0.709, 0.1311], ["Zr", 0.6958, 0.5798, 0.6588], ["Ca", 0.0171, 0.6864, 0.6258], ["Zr", 0.4652, 0.6169, 0.2631], ["O", 0.9077, 0.354, 0.9565], ["O", 0.5755, 0.7075, 0.3626], ["O", 0.6281, 0.6643, 0.7883], ["O", 0.156, 0.6389, 0.3123], ["O", 0.9516, 0.865, 0.0679], ["O", 0.0689, 0.2676, 0.1392], ["O", 0.0194, 0.4342, 0.3124], ["O", 0.1594, 0.8501, 0.2495], ["O", 0.3676, 0.3222, 0.1263], ["Ca", 0.5018, 0.2202, 0.0351], ["Ca", 0.9747, 0.4683, 0.1332], ["Ca", 0.2724, 0.9579, 0.9203], ["Zr", 0.2737, 0.2056, 0.5007], ["O", 0.9749, 0.4221, 0.5762], ["O", 0.813, 0.7861, 0.2951], ["O", 0.8465, 0.6653, 0.728], ["O", 0.2086, 0.3616, 0.5266], ["O", 0.3597, 0.5633, 0.4032], ["O", 0.3834, 0.1157, 0.9255], ["Ca", 0.899, 0.5052, 0.8355], ["Ca", 0.253, 0.9289, 0.5709], ["O", 0.5696, 0.9349, 0.1915], ["O", 0.6444, 0.2662, 0.3114], ["Ca", 0.815, 0.9793, 0.9911], ["Zr", 0.0877, 0.944, 0.1316], ["Zr", 0.9264, 0.1816, 0.2225], ["Zr", 0.7393, 0.6786, 0.3985], ["O", 0.0086, 0.0325, 0.2726], ["O", 0.3805, 0.0636, 0.504], ["O", 0.2791, 0.4071, 0.753], ["O", 0.7643, 0.1155, 0.166]]}, "run_times": ["r²SCAN and HSE06 on the channel's crystal in our DFT code (8 atoms): 44 s on 16 vCPUs (Intel Xeon).", "melt, quench and vibrations of the glass with PET-MAD, 6 runs (105 atoms): 1,659 to 1,747 s each on 4 vCPUs (AMD EPYC).", "r²SCAN relaxation of the glass in our DFT code, 6 runs (105 atoms): 138 to 1,186 s each on 16 vCPUs (AMD EPYC, Intel Xeon).", "levels of the glass in our DFT code, once with HSE06 and twice with dielectric-dependent PBE0, 6 runs (105 atoms): 215 to 471 s each on 16 vCPUs (AMD EPYC, Intel Xeon).", "melt and quench of the insulator on the channel with PET-MAD, 10 runs (229 atoms): 800 to 1,301 s each on 16 vCPUs (AMD EPYC, Intel Xeon).", "r²SCAN relaxation of the stack in our DFT code, 10 runs (229 atoms): 224 to 701 s each on 16 vCPUs (AMD EPYC, Intel Xeon)."]}